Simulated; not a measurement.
{"step": "CH3CH* → CH3* + CH*", "face": "Pt(111)", "about": "Part of a network of reactions for the thermal atomic layer deposition of Pt on itself. The slab was cut from the crystal at rev-vdW-DF2's lattice (a = 3.954 Å), and is 6.8 Å thick, with its lowest 50% of atoms held. In rev-vdW-DF2's tests of this slab with Cl, CO and an adatom, a finer k-mesh than the energies' moved an energy of adsorption by up to 0.02 eV (1.5%), a wider cell (where the site was the same) by 0.03 eV (1.7%), and more held layers by 0.04 eV (2.7%), where the percentages are of those energies' mean size.", "method": "Plane-wave PAW DFT in our DFT code. rev-vdW-DF2 made the structures and vibrations, from starts that learned potentials proposed, and r²SCAN+rVV10, optB88-vdW and RPBE are single points on those structures. optB88-vdW is close kin to rev-vdW-DF2, so their agreement shows little, and RPBE has no dispersion, so it binds large fragments too weakly. A star marks what is adsorbed. Each fragment is alone in its cell on a clean face, where a film that grows is crowded and rough. Energies are electronic, with no zero-point energy unless they say so. The slab is Pt76, with its lowest 38 atoms held, in a cell of 1.29 nm² by 22.5 Å, with a dipole correction. Its k-mesh is 2×2 shifted for structures and 3×3 shifted for energies, which are extrapolated from a Gaussian smearing of 0.2 eV. Each energy had a search for lower electronic states. rev-vdW-DF2's also tested for a magnet, and the other methods have spin only where it found one. Wavenumbers are with the slab held still, so by the reduced mass the stretch of a bond to one of its atoms is too low, by up to about half where that atom is much the lighter. Reactants and products are each at their lowest found, and apart, from runs that aren't among those timed here. Atoms count as bonded within 1.22 times the sum of their covalent radii plus 0.1 Å, and hollows of different stacking aren't told apart.", "search": "The learned potential PET-MAD began 18 scans and 40 guesses with the bonds half made, and refined the lowest, which it also tried at 24 other places. Another learned potential climbed from 32 copies of the lowest tops. DFT tried 2 of the lowest paths, and a lower one may exist. Moves between sites and conformers are taken to be faster than the step. One calculator jumped between all these structures, which is the likely cause of any warning on its trajectory's energy.", "known_errors": ["Against 15 barriers of small molecules on Ru, Rh, Ir and NiAl, derived from measurements (three are those of functionals that match molecular beams, one of them RPBE), the mean absolute error was 0.41 eV (46% of the mean size) in rev-vdW-DF2, 0.50 (55%) in r²SCAN+rVV10, 0.35 (39%) in optB88-vdW and 0.16 (18%) in RPBE. On average rev-vdW-DF2 put the 7 from the gas 0.56 eV (77%) too low, the 5 splittings on the surface 0.29 eV (31%) too low and the 3 recombinations 0.28 eV (22%) too high. In rev-vdW-DF2, 29 differences between them of over 0.2 eV (0.87 on average) were 58% off, and 86% had the right sign. So rev-vdW-DF2 missed our pass mark (0.2 eV and 25%, with differences under 50% off and 85% right in sign). RPBE met it. Trends between faces are barely tested. No measured case had a halogen, a precursor or a large ligand, or was on Mo or a silicide.", "A random 162 steps were searched again on PET-MAD alone, about three times as hard and from another seed. In rev-vdW-DF2 its top was over 0.1 eV lower (about 14% of a typical barrier) in 24, and that much higher in 11. Only 10 of the lower ones were converged saddles that lead to the products, and those were at most 0.5 eV lower.", "As a test of the program alone, VASP made r²SCAN+rVV10 single points on the same structures for 1099 steps of smaller fragments without spin. Its barriers differed from our DFT code's by a mean 0.004 eV (0.6% of their mean size), and by at most 0.03."], "outcome": "The top is a saddle that was converged on DFT's forces, with a negative curvature along its mode. DFT relaxations from its two sides gave the structures before and after it. Those could stop at 0.05 eV/Å, so either may be a shelf and no true minimum.", "top_above_the_reactants_eV": {"rev-vdW-DF2": 1.15, "r²SCAN+rVV10": 1.13, "optB88-vdW": 1.24, "RPBE": 1.26, "range": "0.13 eV, 11% of their mean size (0.11 eV without RPBE)"}, "reaction_energy_eV": {"rev-vdW-DF2": -0.38, "r²SCAN+rVV10": -0.52, "optB88-vdW": -0.35, "RPBE": -0.34, "range": "0.18 eV, 45% of their mean size (0.17 eV without RPBE)", "signs": "agree"}, "rates": {"about": "By transition-state theory, at kT/h over the highest in free energy of the top and the two sides, with no tunnelling, diffusion or count of equivalent paths. Where two fragments meet, a constant is per site, and is to be multiplied by both coverages. The adsorbate's atoms vibrate harmonically on a rigid slab, with imaginary modes and those under 50 cm⁻¹ raised to that, which understates the entropy of what is loosely bound.", "°C": [200, 300, 400], "forward": {"rev-vdW-DF2_zero_point_change_to_the_top_eV": -0.07, "rev-vdW-DF2_prefactor_over_the_top_at_300_°C_per_s": "5.8e+12", "log10_rate_constant_per_s": {"rev-vdW-DF2": [1.1, 3.2, 4.7], "r²SCAN+rVV10": [1.4, 3.4, 4.9], "optB88-vdW": [0.2, 2.4, 4.0], "RPBE": [-0.1, 2.2, 3.8], "range": [1.5, 1.2, 1.1], "range_without_RPBE": [1.2, 1.0, 0.9]}}, "backward": {"rev-vdW-DF2_zero_point_change_to_the_top_eV": -0.01, "rev-vdW-DF2_prefactor_over_the_top_at_300_°C_per_s": "1.4e+12", "log10_rate_constant_per_s": {"rev-vdW-DF2": [-4.1, -1.3, 0.8], "r²SCAN+rVV10": [-5.3, -2.2, -0.1], "optB88-vdW": [-4.8, -1.8, 0.3], "RPBE": [-4.9, -1.9, 0.2], "range": [1.2, 0.9, 0.9], "range_without_RPBE": [1.2, 0.9, 0.9]}}}, "in_rev-vdW-DF2": {"apart": {"CH3CH*": "C to 2 Pt", "CH3*": "C to 1 Pt", "CH*": "C to 3 Pt"}, "along_the_path": {"before": {"eV_against_the_top_on_the_structures_mesh": -1.15, "parting_C1–C3_Å": 1.5, "bonded": "C to 2 Pt"}, "top": {"eV_against_the_top_on_the_structures_mesh": 0.0, "parting_C1–C3_Å": 1.89, "bonded": "C to 3 Pt; C to 1 Pt"}, "after": {"eV_against_the_top_on_the_structures_mesh": -1.18, "parting_C1–C3_Å": 2.73, "bonded": "C to 3 Pt; C to 1 Pt"}}, "at_the_top": {"bonds_to_the_slab_Å": {"C1–Pt(s)": [2.03, 2.03, 2.15], "C3–Pt(s)": [2.3]}, "own_bonds_Å": {"C1–H2": 1.1, "C1–C3": 1.89, "C3–H4": 1.09, "C3–H5": 1.09, "C3–H6": 1.11}, "bader_charge_e": -0.06, "bader_charges_e": {"C1": -0.24, "H2": 0.11, "C3": -0.12, "H4": 0.06, "H5": 0.06, "H6": 0.07}, "work_function_eV": {"clean": 5.95, "with_it": 5.36}, "d_band_centre_of_the_bonded_atoms_when_clean_eV": -2.18, "largest_move_of_a_slab_atom_Å": 0.17, "wavenumbers_cm-1": "482i 96 270 287 339 439 461 640 814 854 1076 1201 1384 1391 2884 2953 3014 3095", "structure_Å": "C1 0.00 0.00 1.32; H2 0.25 0.58 2.22; C3 -0.61 -1.41 2.42; H4 -1.34 -0.81 2.95; H5 0.34 -1.53 2.95; H6 -1.04 -2.42 2.27; Pt(s) 1.62 0.07 0.09; Pt(s) -0.71 -1.64 0.13; Pt(s) -1.06 1.23 0.09"}}, "run_times": ["a search for a fragment's poses with the learned potential PET-MAD (82 atoms): 253 s on 16 vCPUs (Intel Xeon).", "a search for a step's saddles with the learned potential PET-MAD (82 atoms): 1,065 s on 16 vCPUs (Intel Xeon).", "rev-vdW-DF2 search for a saddle and its ends in our DFT code, with the learned potential PET-MAD choosing the steps (82 atoms): 854 s on 16 vCPUs (Intel Xeon).", "rev-vdW-DF2 relaxation of a slab in our DFT code (76 atoms): 85 s on 16 vCPUs (Intel Xeon).", "rev-vdW-DF2 single point on a slab in our DFT code, with a search for lower electronic states, 3 runs (76 to 82 atoms): 46 to 482 s each on 16 vCPUs (AMD EPYC, Intel Xeon).", "r²SCAN+rVV10 single point on a slab in our DFT code, with a search for lower electronic states, 2 runs (76 to 82 atoms): 208 to 442 s each on 16 vCPUs (AMD EPYC, Intel Xeon).", "optB88-vdW single point on a slab in our DFT code, with a search for lower electronic states, 2 runs (76 to 82 atoms): 71 to 101 s each on 16 vCPUs (AMD EPYC).", "RPBE single point on a slab in our DFT code, with a search for lower electronic states, 2 runs (76 to 82 atoms): 78 to 116 s each on 16 vCPUs (AMD EPYC, Intel Xeon).", "searches for saddles and their ends with a learned potential, and not DFT (82 atoms): 8 s on one shared H100.", "rev-vdW-DF2 force constants of an adsorbate by finite differences in our DFT code (82 atoms): 2,118 s on 16 vCPUs (Intel Xeon)."]}